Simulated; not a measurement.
{"formula": "CuHgSI", "space_group": "Pna2_1", "property": "band gap", "method": {"name": "HSE06, without phonons or spin–orbit coupling, but for the values that name the coupling", "program": "dft", "known_error": "In our tests on 80 compounds of Cu or Ag, HSE06 missed the measured gap by 0.35 eV on average, and was usually too narrow."}, "notes": ["The change that spin–orbit coupling makes to the gap is from HSE06 made self-consistent with it.", "The remaining notes are on the crystal's structure and ground state.", "r²SCAN binds monovalent Cu in halides too weakly against divalent Cu and the metal, by 0.3 to 0.5 eV for each Cu atom in our tests against measurement. So it makes the real CuCl, CuBr and CuI unstable, and halides with less Cu too stable."], "structure": {"cell": {"a": 7.086, "b": 8.372, "c": 6.96}, "sites": [["Cu", "4a", 0.0757, 0.1402, 0], ["Hg", "4a", 0.0266, 0.5386, 0.1155], ["S", "4a", 0.1187, 0.6598, 0.4136], ["I", "4a", 0.086, 0.1259, 0.3849]], "relaxed_in": "r²SCAN+rVV10", "starting_structure": "a measured one from the Crystallography Open Database"}, "values": {"band_gap_eV": 1.8, "gap_type": "direct", "valence_top_at": "Γ", "conduction_bottom_at": "Γ", "least_direct_gap_eV": 1.8, "band_gap_with_spin_orbit_eV": 1.74, "least_direct_gap_with_spin_orbit_eV": 1.74}, "ground_state": {"method": "r²SCAN+rVV10", "program": "dft", "energy_above_hull_meV_per_atom": 19, "band_gap_eV": 0.94, "band_gap_with_spin_orbit_eV": 0.93, "magnetic_order": "none"}, "run_times": {"this_property": ["HSE06 single point with band energies (16 atoms, 54 k-points, bands at 5 k-points): 69 s on 32 vCPUs (AMD EPYC).", "HSE06 single point (16 atoms, 8 k-points): 33 s on 16 vCPUs (AMD EPYC).", "HSE06+SOC single point (16 atoms, 8 k-points): 2.0 min on 16 vCPUs (AMD EPYC).", "Together these used 78 vCPU-minutes."]}}